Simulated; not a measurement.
{"formula": "Ba3Tb2O5Cl2", "space_group": "I4/mmm", "property": "vacancy", "of": {"defect": "Cl vacancy", "charge": 0}, "method": {"name": "r²SCAN supercell, relaxed in a fixed cell", "program": "our DFT code", "known_error": "In 25 pure metals the vacancy's energy was 0.3 eV from the measured one on average and up to 1.1 eV off, and five vacancies other than O's in compounds with a gap were 0.2 to 1.1 eV too low; no alloy or metallic compound was checked, and of magnetic compounds only two oxides, whose O vacancies were 0.3 and 0.9 eV too high."}, "notes": ["Only the neutral defect was calculated, though in a crystal with a gap a charged one may cost less.", "The remaining notes are on the crystal's structure and ground state.", "Tb is calculated as trivalent, with its 4f electrons held in the core, so their moment and levels are left out. Its PAW file is pslibrary's, regenerated with an added f projector that was set by agreement with VASP.", "Tb's filled 4f level can really lie above the anions' bands, and narrow the gap greatly.", "The gap in r²SCAN is usually too narrow, unless a real 4f level lies inside it."], "structure": {"cell": {"a": 4.444, "c": 24.975}, "sites": [["Ba", "2a", 0, 0, 0], ["Ba", "4e", 0, 0, 0.162], ["Tb", "4e", 0, 0, 0.4141], ["O", "2b", 0, 0, 0.5], ["O", "8g", 0, 0.5, 0.0975], ["Cl", "4e", 0, 0, 0.2944]], "relaxed_in": "r²SCAN", "starting_structure": "a calculated one from the Open Quantum Materials Database"}, "values": {"formation_energy_with_its_atom_put_in_its_element_eV": null, "element_as": null, "change_of_net_moment_without_4f_moments_muB": null}, "ground_state": {"method": "r²SCAN", "program": "our DFT code", "energy_above_hull_meV_per_atom": 6, "magnetic_order_without_4f_moments": "none"}, "notes_on_the_results": {"notes": ["Its energy isn't settled. Of the 89 atoms over 5.1 Å away, it moves 8 by more than the 0.5 Å that is allowed. The largest such move is O's 0.60 Å, so the supercell may be too small for it, or the crystal unstable. The crystal itself has a lower form, into which the defect lets it relax. With the atom put back, the supercell of 108 atoms relaxes to 2 meV per atom under the crystal, or 0.24 eV in all. There O has moved furthest, by 0.60 Å, and to within 0.1 Å the space group is I4mm. In a supercell of 108 atoms that repeats every 13.3 Å, the calculation gave 4.86 eV for the vacancy, against Cl₂ molecules. The vacancy is set against the supercell relaxed without it, which lies 0.24 eV under the undistorted crystal. The cell's net moment changed by 1.00 μB. A lone vacancy's energy in this crystal may be very different, so nothing here counts as a value. A learned potential (PET-OMat) finds the crystal itself ready to distort, as DFT does, so DFT started from the undistorted crystal. Other minima weren't looked for, and one may be lower."]}, "run_times": {"this_property": ["The learned potential PET-OMat, relaxations of a supercell with a vacancy (107 atoms, 1 defect position): 2.1 min on 16 vCPUs (AMD EPYC).", "Our DFT code, r²SCAN relaxation in a fixed cell, 3 runs (4 k-points): from 39 s (108 atoms, 5 steps) to 1.9 min (107 atoms, spin-polarised, 4 steps) on 16 vCPUs (Intel Xeon), summing to 3.6 min.", "Our DFT code, r²SCAN single point, 4 runs: from 35 s (108 atoms, 2×2×2 k-mesh) to 2.1 min (107 atoms, 2×2×2 k-mesh, spin-polarised) on 16 vCPUs (Intel Xeon), summing to 5.2 min.", "Our DFT code, r²SCAN single point, 2 runs (12 atoms): 7 s (36 k-points) and 9 s (72 k-points) on 4 vCPUs (Intel Xeon).", "Together these used 2.9 vCPU-hours.", "Its runs, timed or not, include those on the perfect crystal, but not any shared ones behind its element's energy."]}}